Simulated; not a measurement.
{"series": "an impurity on one Hf site of monoclinic HfO₂ (at atom Hf4) in a stack of monoclinic HfO₂(001) on amorphous SiO₂, by its element", "what_changes": "its element", "about": "These values are gathered from the members' own records, and the series may have further members that aren't given here. A pair of members is compared in the methods that have both. The methods disagree on it if two put it in opposite orders, each by more than any stated margin, and it's otherwise too close to tell if one is within that margin. Signs are counted likewise. A percentage is null where the mean size is within the margin. Agreement between methods doesn't show that they're right.", "quantities": [{"quantity": "the level +1/0, in eV over the valence edge of monoclinic HfO₂", "methods_and_checks": ["Plane-wave PAW DFT, with waves that fade out about a cutoff of 510 eV and end at 561, the one k-point (¼, ¼, ¼) and 0.01 eV of Gaussian smearing. The meta-GGA r²SCAN and the screened hybrid HSE06 each relaxed all the atoms, at a fixed lattice. Each cell is a periodic stack of 200 to 350 atoms or so, and a charge's images are corrected for in a model of layered dielectrics. Each charge has the lowest form that a search found near that site with the charge kept at the defect. Where a level lies outside the stack's gap, one of its charges is only metastable, and may lie several eV over a form that gives its carrier to the bands. A layer's band edges are calculated apart, in the same functional on a k-mesh, and lined up by the potential at its inner atoms. They are the bulk material's, and lack a thin layer's confinement, though a monolayer's are those of the lone sheet. A crystal's have r²SCAN's shift from spin–orbit coupling, which nothing else has, and a glass's lie in the tails of its bands. Against 10 measured levels of dangling bonds at Si and SiC under SiO₂, HSE06 was 0.58 eV off on average (28% of the gap). That failed our check, as it did no better between like cases than predicting no change. On Si its +1/0 levels were on average 0.31 eV too low (28%), and its 0/−1 levels 0.13 eV too high (12%). On SiC those of a C adatom over a second-layer C, which may not be the measured centre, were 2.01 eV too high (62%). Against 46 measured levels of main-group defects in bulk crystals, placed in the middle of such stacks' channels, HSE06 gave a value for 43, and was 0.13 eV off on average (7% of the gap). That missed our marks, but beat predicting no change between like cases. Against 24 measured levels of transition metals placed likewise, HSE06 was 0.18 eV off on average (13% of the gap). That passed our check. Against 9 measured levels in insulators, which are less surely assigned, HSE06 gave a value for 7, and was 0.54 eV off on average (8% of the insulator's calculated gap), mostly too low. That missed our marks, but beat predicting no change between like cases. Against 36 measured valence offsets at insulators, HSE06 was 0.73 eV off on average (36% of their size), mostly too low. That missed our marks, but beat predicting no change between like cases. HSE06's isotropic hyperfine couplings were a median of 22% from 9 measured ones. That missed our marks, but beat predicting no change between like cases."], "members": [{"member": "Al in place of Hf, 0.6 Å into the monoclinic HfO₂ from interface 2, monoclinic HfO₂(001) over amorphous SiO₂ (at Hf4, which was bonded to seven O)", "note": "In HSE06's charge +1 the stack's own anions have bonded to each other (O137–O139), which takes two holes. A level that makes such a bond may be the stack's own, and the search reaches it beside only some defects.", "HSE06": 1.02, "HISS": 1.6, "TASK": -0.04}, {"member": "C in place of Hf, 0.4 Å into the monoclinic HfO₂ from interface 2, monoclinic HfO₂(001) over amorphous SiO₂ (at Hf4, which was bonded to seven O)", "note": "In HSE06 these two charges are never the lowest together. In HSE06 these atoms have left their sites in the clean stack, by up to 1.9 Å: in charge +2, +1, 0 and −2, C268. The energies and levels of such a charge include that rearrangement. In HSE06's charge +2 the stack's own anions have bonded to each other (O120–O209), which takes two holes. A level that makes such a bond may be the stack's own, and the search reaches it beside only some defects.", "HSE06": 1.02, "HISS": 1.54, "TASK": 0.38, "r²SCAN": 0.42}, {"member": "Ge in place of Hf, 0.5 Å into the monoclinic HfO₂ from interface 2, monoclinic HfO₂(001) over amorphous SiO₂ (at Hf4, which was bonded to seven O)", "note": "In HSE06 these two charges are never the lowest together. In HSE06 these atoms have left their sites in the clean stack, by up to 1.6 Å: in charge +1, Ge268. The energies and levels of such a charge include that rearrangement. In HSE06's charge +2 the stack's own anions have bonded to each other (O120–O209), which takes two holes. A level that makes such a bond may be the stack's own, and the search reaches it beside only some defects.", "HSE06": 0.64, "HISS": 1.1, "TASK": -0.04, "r²SCAN": 0.04}, {"member": "La in place of Hf, 0.9 Å into the monoclinic HfO₂ from interface 2, monoclinic HfO₂(001) over amorphous SiO₂ (at Hf4, which was bonded to seven O)", "note": "In HSE06 these two charges are never the lowest together. In HSE06's charge +1 the stack's own anions have bonded to each other (O143–O234), which takes two holes. A level that makes such a bond may be the stack's own, and the search reaches it beside only some defects.", "HSE06": 1.51, "HISS": 2.01, "TASK": 0.61, "r²SCAN": 0.56}, {"member": "Mg in place of Hf, 1.2 Å into the monoclinic HfO₂ from interface 2, monoclinic HfO₂(001) over amorphous SiO₂ (at Hf4, which was bonded to seven O)", "note": "In HSE06 these two charges are never the lowest together. In HSE06's charge +2 and 0 the stack's own anions have bonded to each other (O131–O143 and O137–O203), which takes two holes. A level that makes such a bond may be the stack's own, and the search reaches it beside only some defects. ", "HSE06": 1.12, "HISS": 1.78, "TASK": 0.42}, {"member": "Nb in place of Hf, 1.0 Å into the monoclinic HfO₂ from interface 2, monoclinic HfO₂(001) over amorphous SiO₂ (at Hf4, which was bonded to seven O)", "HSE06": 4.13, "HISS": 4.53, "TASK": 4.04, "r²SCAN": 3.48}, {"member": "Sc in place of Hf, 1.1 Å into the monoclinic HfO₂ from interface 2, monoclinic HfO₂(001) over amorphous SiO₂ (at Hf4, which was bonded to seven O)", "note": "In HSE06 these two charges are never the lowest together. In HSE06's charge +1 the stack's own anions have bonded to each other (O137–O203), which takes two holes. A level that makes such a bond may be the stack's own, and the search reaches it beside only some defects.", "HSE06": 1.28, "HISS": 1.88, "TASK": 0.23, "r²SCAN": 0.25}, {"member": "Si in place of Hf, 0.4 Å into the monoclinic HfO₂ from interface 2, monoclinic HfO₂(001) over amorphous SiO₂ (at Hf4, which was bonded to seven O)", "note": "In HSE06 these two charges are never the lowest together. In HSE06 these atoms have left their sites in the clean stack, by up to 2.0 Å: in charge +1 and −1, Si268; in charge −2, Si268 and O131. The energies and levels of such a charge include that rearrangement. In HSE06's charge +2 the stack's own anions have bonded to each other (O120–O209), which takes two holes. A level that makes such a bond may be the stack's own, and the search reaches it beside only some defects. A cell of twice the area moves HSE06's energy of charge −2 by -0.18 eV, so the values aren't converged to better than that.", "HSE06": 0.97, "HISS": 1.5, "TASK": 0.16, "r²SCAN": 0.35}, {"member": "Ta in place of Hf, 1.0 Å into the monoclinic HfO₂ from interface 2, monoclinic HfO₂(001) over amorphous SiO₂ (at Hf4, which was bonded to seven O)", "HSE06": 4.86, "HISS": 5.4, "TASK": 4.72, "r²SCAN": 4.13}, {"member": "W in place of Hf, 1.1 Å into the monoclinic HfO₂ from interface 2, monoclinic HfO₂(001) over amorphous SiO₂ (at Hf4, which was bonded to seven O)", "note": "In HSE06 these atoms have left their sites in the clean stack, by up to 2.8 Å: in charge −2, O203; in charge −3, O131 and O203. The energies and levels of such a charge include that rearrangement.", "HSE06": 3.76, "HISS": 4.21, "TASK": 3.3, "r²SCAN": 3.08}, {"member": "Y in place of Hf, 0.9 Å into the monoclinic HfO₂ from interface 2, monoclinic HfO₂(001) over amorphous SiO₂ (at Hf4, which was bonded to seven O)", "note": "In HSE06 these two charges are never the lowest together. In HSE06's charge +1 the stack's own anions have bonded to each other (O131–O143), which takes two holes. A level that makes such a bond may be the stack's own, and the search reaches it beside only some defects.", "HSE06": 1.54, "HISS": 2.07, "TASK": 0.6, "r²SCAN": 0.55}], "agreement": {"margin": 0.05, "HISS against HSE06": {"on_each_member's_sign": {"agree": 11, "disagree": 0}, "on_each_pair's_order": {"agree": 51, "disagree": 0, "too_close_to_tell": 4}, "mean_difference": 0.525, "mean_absolute_difference_as_percent_of_the_mean_size": 26.4, "mean_absolute_difference_in_changes_between_members_as_percent_of_their_mean_size": 5.4}, "TASK against HSE06": {"on_each_member's_sign": {"agree": 9, "disagree": 0, "too_close_to_tell": 2}, "on_each_pair's_order": {"agree": 47, "disagree": 2, "too_close_to_tell": 6}, "mean_difference": -0.679, "mean_absolute_difference_as_percent_of_the_mean_size": 34.2, "mean_absolute_difference_in_changes_between_members_as_percent_of_their_mean_size": 24.4}, "r²SCAN against HSE06": {"on_each_member's_sign": {"agree": 8, "disagree": 0, "too_close_to_tell": 1}, "on_each_pair's_order": {"agree": 32, "disagree": 2, "too_close_to_tell": 2}, "mean_difference": -0.761, "mean_absolute_difference_as_percent_of_the_mean_size": 34.8, "mean_absolute_difference_in_changes_between_members_as_percent_of_their_mean_size": 11.3}}}, {"quantity": "the level 0/−1, in eV over the valence edge of monoclinic HfO₂", "methods_and_checks": ["Plane-wave PAW DFT, with waves that fade out about a cutoff of 510 eV and end at 561, the one k-point (¼, ¼, ¼) and 0.01 eV of Gaussian smearing. The meta-GGA r²SCAN and the screened hybrid HSE06 each relaxed all the atoms, at a fixed lattice. Each cell is a periodic stack of 200 to 350 atoms or so, and a charge's images are corrected for in a model of layered dielectrics. Each charge has the lowest form that a search found near that site with the charge kept at the defect. Where a level lies outside the stack's gap, one of its charges is only metastable, and may lie several eV over a form that gives its carrier to the bands. A layer's band edges are calculated apart, in the same functional on a k-mesh, and lined up by the potential at its inner atoms. They are the bulk material's, and lack a thin layer's confinement, though a monolayer's are those of the lone sheet. A crystal's have r²SCAN's shift from spin–orbit coupling, which nothing else has, and a glass's lie in the tails of its bands. Against 10 measured levels of dangling bonds at Si and SiC under SiO₂, HSE06 was 0.58 eV off on average (28% of the gap). That failed our check, as it did no better between like cases than predicting no change. On Si its +1/0 levels were on average 0.31 eV too low (28%), and its 0/−1 levels 0.13 eV too high (12%). On SiC those of a C adatom over a second-layer C, which may not be the measured centre, were 2.01 eV too high (62%). Against 46 measured levels of main-group defects in bulk crystals, placed in the middle of such stacks' channels, HSE06 gave a value for 43, and was 0.13 eV off on average (7% of the gap). That missed our marks, but beat predicting no change between like cases. Against 24 measured levels of transition metals placed likewise, HSE06 was 0.18 eV off on average (13% of the gap). That passed our check. Against 9 measured levels in insulators, which are less surely assigned, HSE06 gave a value for 7, and was 0.54 eV off on average (8% of the insulator's calculated gap), mostly too low. That missed our marks, but beat predicting no change between like cases. Against 36 measured valence offsets at insulators, HSE06 was 0.73 eV off on average (36% of their size), mostly too low. That missed our marks, but beat predicting no change between like cases. HSE06's isotropic hyperfine couplings were a median of 22% from 9 measured ones. That missed our marks, but beat predicting no change between like cases."], "members": [{"member": "Al in place of Hf, 0.6 Å into the monoclinic HfO₂ from interface 2, monoclinic HfO₂(001) over amorphous SiO₂ (at Hf4, which was bonded to seven O)", "note": "In HSE06's charge +1 the stack's own anions have bonded to each other (O137–O139), which takes two holes. A level that makes such a bond may be the stack's own, and the search reaches it beside only some defects.", "HSE06": 1.07, "HISS": 1.47, "TASK": 0.27, "r²SCAN": 0.46}, {"member": "C in place of Hf, 0.4 Å into the monoclinic HfO₂ from interface 2, monoclinic HfO₂(001) over amorphous SiO₂ (at Hf4, which was bonded to seven O)", "note": "In HSE06 these two charges are never the lowest together. In HSE06 these atoms have left their sites in the clean stack, by up to 1.9 Å: in charge +2, +1, 0 and −2, C268. The energies and levels of such a charge include that rearrangement. In HSE06's charge +2 the stack's own anions have bonded to each other (O120–O209), which takes two holes. A level that makes such a bond may be the stack's own, and the search reaches it beside only some defects.", "HSE06": 5.48, "HISS": 6.18, "TASK": 5.21, "r²SCAN": 4.62}, {"member": "Ge in place of Hf, 0.5 Å into the monoclinic HfO₂ from interface 2, monoclinic HfO₂(001) over amorphous SiO₂ (at Hf4, which was bonded to seven O)", "note": "In HSE06 these two charges are never the lowest together. In HSE06 these atoms have left their sites in the clean stack, by up to 1.6 Å: in charge +1, Ge268. The energies and levels of such a charge include that rearrangement. In HSE06's charge +2 the stack's own anions have bonded to each other (O120–O209), which takes two holes. A level that makes such a bond may be the stack's own, and the search reaches it beside only some defects.", "HSE06": 4.58, "HISS": 5.33, "TASK": 4.39, "r²SCAN": 3.67}, {"member": "La in place of Hf, 0.9 Å into the monoclinic HfO₂ from interface 2, monoclinic HfO₂(001) over amorphous SiO₂ (at Hf4, which was bonded to seven O)", "note": "In HSE06 these two charges are never the lowest together. In HSE06's charge +1 the stack's own anions have bonded to each other (O143–O234), which takes two holes. A level that makes such a bond may be the stack's own, and the search reaches it beside only some defects.", "HSE06": 1.46, "HISS": 2.04, "TASK": 0.75, "r²SCAN": 0.81}, {"member": "Mg in place of Hf, 1.2 Å into the monoclinic HfO₂ from interface 2, monoclinic HfO₂(001) over amorphous SiO₂ (at Hf4, which was bonded to seven O)", "note": "In HSE06's charge +2 and 0 the stack's own anions have bonded to each other (O131–O143 and O137–O203), which takes two holes. A level that makes such a bond may be the stack's own, and the search reaches it beside only some defects. ", "HSE06": 1.74, "HISS": 2.27, "TASK": 0.5, "r²SCAN": 0.72}, {"member": "Nb in place of Hf, 1.0 Å into the monoclinic HfO₂ from interface 2, monoclinic HfO₂(001) over amorphous SiO₂ (at Hf4, which was bonded to seven O)", "HSE06": 5.13, "HISS": 5.73, "TASK": 4.68, "r²SCAN": 4.34}, {"member": "Sc in place of Hf, 1.1 Å into the monoclinic HfO₂ from interface 2, monoclinic HfO₂(001) over amorphous SiO₂ (at Hf4, which was bonded to seven O)", "note": "In HSE06 these two charges are never the lowest together. In HSE06's charge +1 the stack's own anions have bonded to each other (O137–O203), which takes two holes. A level that makes such a bond may be the stack's own, and the search reaches it beside only some defects.", "HSE06": 1.28, "HISS": 1.72, "TASK": 0.5, "r²SCAN": 0.66}, {"member": "Si in place of Hf, 0.4 Å into the monoclinic HfO₂ from interface 2, monoclinic HfO₂(001) over amorphous SiO₂ (at Hf4, which was bonded to seven O)", "note": "In HSE06 these two charges are never the lowest together. In HSE06 these atoms have left their sites in the clean stack, by up to 2.0 Å: in charge +1 and −1, Si268; in charge −2, Si268 and O131. The energies and levels of such a charge include that rearrangement. In HSE06's charge +2 the stack's own anions have bonded to each other (O120–O209), which takes two holes. A level that makes such a bond may be the stack's own, and the search reaches it beside only some defects. A cell of twice the area moves HSE06's energy of charge −2 by -0.18 eV, so the values aren't converged to better than that.", "HSE06": 5.47, "HISS": 6.14, "TASK": 5.44, "r²SCAN": 4.68}, {"member": "Ta in place of Hf, 1.0 Å into the monoclinic HfO₂ from interface 2, monoclinic HfO₂(001) over amorphous SiO₂ (at Hf4, which was bonded to seven O)", "HSE06": 5.68, "HISS": 6.46, "TASK": 5.29, "r²SCAN": 4.8}, {"member": "Ti in place of Hf, 0.8 Å into the monoclinic HfO₂ from interface 2, monoclinic HfO₂(001) over amorphous SiO₂ (at Hf4, which was bonded to seven O)", "note": "In HSE06 the search found a lower electronic state for charge −2, whose energy is given without a relaxation of its own. In r²SCAN the search found a lower electronic state for charge −2, whose energy is given without a relaxation of its own.", "HSE06": 4.55, "HISS": 4.81, "TASK": 4.43, "r²SCAN": 4.09}, {"member": "W in place of Hf, 1.1 Å into the monoclinic HfO₂ from interface 2, monoclinic HfO₂(001) over amorphous SiO₂ (at Hf4, which was bonded to seven O)", "note": "In HSE06 these atoms have left their sites in the clean stack, by up to 2.8 Å: in charge −2, O203; in charge −3, O131 and O203. The energies and levels of such a charge include that rearrangement.", "HSE06": 5.13, "HISS": 5.75, "TASK": 4.25, "r²SCAN": 4.41}, {"member": "Y in place of Hf, 0.9 Å into the monoclinic HfO₂ from interface 2, monoclinic HfO₂(001) over amorphous SiO₂ (at Hf4, which was bonded to seven O)", "note": "In HSE06 these two charges are never the lowest together. In HSE06's charge +1 the stack's own anions have bonded to each other (O131–O143), which takes two holes. A level that makes such a bond may be the stack's own, and the search reaches it beside only some defects.", "HSE06": 1.45, "HISS": 2.03, "TASK": 0.79, "r²SCAN": 0.81}], "agreement": {"margin": 0.05, "HISS against HSE06": {"on_each_member's_sign": {"agree": 12, "disagree": 0}, "on_each_pair's_order": {"agree": 62, "disagree": 0, "too_close_to_tell": 4}, "mean_difference": 0.576, "mean_absolute_difference_as_percent_of_the_mean_size": 16.1, "mean_absolute_difference_in_changes_between_members_as_percent_of_their_mean_size": 7.9}, "TASK against HSE06": {"on_each_member's_sign": {"agree": 12, "disagree": 0}, "on_each_pair's_order": {"agree": 56, "disagree": 5, "too_close_to_tell": 5}, "mean_difference": -0.543, "mean_absolute_difference_as_percent_of_the_mean_size": 15.2, "mean_absolute_difference_in_changes_between_members_as_percent_of_their_mean_size": 19.4}, "r²SCAN against HSE06": {"on_each_member's_sign": {"agree": 12, "disagree": 0}, "on_each_pair's_order": {"agree": 60, "disagree": 2, "too_close_to_tell": 4}, "mean_difference": -0.746, "mean_absolute_difference_as_percent_of_the_mean_size": 20.8, "mean_absolute_difference_in_changes_between_members_as_percent_of_their_mean_size": 8.5}}}, {"quantity": "the formation energy of charge +1, in eV, with atoms exchanged with their elements and the Fermi level at the valence edge of monoclinic HfO₂", "methods_and_checks": ["Plane-wave PAW DFT, with waves that fade out about a cutoff of 510 eV and end at 561, the one k-point (¼, ¼, ¼) and 0.01 eV of Gaussian smearing. The meta-GGA r²SCAN and the screened hybrid HSE06 each relaxed all the atoms, at a fixed lattice. Each cell is a periodic stack of 200 to 350 atoms or so, and a charge's images are corrected for in a model of layered dielectrics. Each charge has the lowest form that a search found near that site with the charge kept at the defect. Where a level lies outside the stack's gap, one of its charges is only metastable, and may lie several eV over a form that gives its carrier to the bands. A layer's band edges are calculated apart, in the same functional on a k-mesh, and lined up by the potential at its inner atoms. They are the bulk material's, and lack a thin layer's confinement, though a monolayer's are those of the lone sheet. A crystal's have r²SCAN's shift from spin–orbit coupling, which nothing else has, and a glass's lie in the tails of its bands. Against 10 measured levels of dangling bonds at Si and SiC under SiO₂, HSE06 was 0.58 eV off on average (28% of the gap). That failed our check, as it did no better between like cases than predicting no change. On Si its +1/0 levels were on average 0.31 eV too low (28%), and its 0/−1 levels 0.13 eV too high (12%). On SiC those of a C adatom over a second-layer C, which may not be the measured centre, were 2.01 eV too high (62%). Against 46 measured levels of main-group defects in bulk crystals, placed in the middle of such stacks' channels, HSE06 gave a value for 43, and was 0.13 eV off on average (7% of the gap). That missed our marks, but beat predicting no change between like cases. Against 24 measured levels of transition metals placed likewise, HSE06 was 0.18 eV off on average (13% of the gap). That passed our check. Against 9 measured levels in insulators, which are less surely assigned, HSE06 gave a value for 7, and was 0.54 eV off on average (8% of the insulator's calculated gap), mostly too low. That missed our marks, but beat predicting no change between like cases. Against 36 measured valence offsets at insulators, HSE06 was 0.73 eV off on average (36% of their size), mostly too low. That missed our marks, but beat predicting no change between like cases. HSE06's isotropic hyperfine couplings were a median of 22% from 9 measured ones. That missed our marks, but beat predicting no change between like cases."], "members": [{"member": "Al in place of Hf, 0.6 Å into the monoclinic HfO₂ from interface 2, monoclinic HfO₂(001) over amorphous SiO₂ (at Hf4, which was bonded to seven O)", "note": "In HSE06's charge +1 the stack's own anions have bonded to each other (O137–O139), which takes two holes. A level that makes such a bond may be the stack's own, and the search reaches it beside only some defects.", "HSE06": 3.7, "HISS": 3.45}, {"member": "C in place of Hf, 0.4 Å into the monoclinic HfO₂ from interface 2, monoclinic HfO₂(001) over amorphous SiO₂ (at Hf4, which was bonded to seven O)", "note": "In HSE06 these atoms have left their sites in the clean stack, by up to 1.9 Å: in charge +2, +1, 0 and −2, C268. The energies and levels of such a charge include that rearrangement. In HSE06's charge +2 the stack's own anions have bonded to each other (O120–O209), which takes two holes. A level that makes such a bond may be the stack's own, and the search reaches it beside only some defects.", "HSE06": 6.64, "HISS": 6.6, "r²SCAN": 7.68}, {"member": "Ge in place of Hf, 0.5 Å into the monoclinic HfO₂ from interface 2, monoclinic HfO₂(001) over amorphous SiO₂ (at Hf4, which was bonded to seven O)", "note": "In HSE06 these atoms have left their sites in the clean stack, by up to 1.6 Å: in charge +1, Ge268. The energies and levels of such a charge include that rearrangement. In HSE06's charge +2 the stack's own anions have bonded to each other (O120–O209), which takes two holes. A level that makes such a bond may be the stack's own, and the search reaches it beside only some defects.", "HSE06": 5.42, "HISS": 5.3, "r²SCAN": 6.2}, {"member": "La in place of Hf, 0.9 Å into the monoclinic HfO₂ from interface 2, monoclinic HfO₂(001) over amorphous SiO₂ (at Hf4, which was bonded to seven O)", "note": "In HSE06's charge +1 the stack's own anions have bonded to each other (O143–O234), which takes two holes. A level that makes such a bond may be the stack's own, and the search reaches it beside only some defects.", "HSE06": 1.19, "HISS": 0.83, "r²SCAN": 1.99}, {"member": "Mg in place of Hf, 1.2 Å into the monoclinic HfO₂ from interface 2, monoclinic HfO₂(001) over amorphous SiO₂ (at Hf4, which was bonded to seven O)", "note": "In HSE06's charge +2 and 0 the stack's own anions have bonded to each other (O131–O143 and O137–O203), which takes two holes. A level that makes such a bond may be the stack's own, and the search reaches it beside only some defects. ", "HSE06": 6.16, "HISS": 5.91}, {"member": "Nb in place of Hf, 1.0 Å into the monoclinic HfO₂ from interface 2, monoclinic HfO₂(001) over amorphous SiO₂ (at Hf4, which was bonded to seven O)", "HSE06": -0.78, "HISS": -1.35, "r²SCAN": 0.03}, {"member": "Sc in place of Hf, 1.1 Å into the monoclinic HfO₂ from interface 2, monoclinic HfO₂(001) over amorphous SiO₂ (at Hf4, which was bonded to seven O)", "note": "In HSE06's charge +1 the stack's own anions have bonded to each other (O137–O203), which takes two holes. A level that makes such a bond may be the stack's own, and the search reaches it beside only some defects.", "HSE06": 1.43, "HISS": 1.05, "r²SCAN": 2.38}, {"member": "Si in place of Hf, 0.4 Å into the monoclinic HfO₂ from interface 2, monoclinic HfO₂(001) over amorphous SiO₂ (at Hf4, which was bonded to seven O)", "note": "In HSE06 these atoms have left their sites in the clean stack, by up to 2.0 Å: in charge +1 and −1, Si268; in charge −2, Si268 and O131. The energies and levels of such a charge include that rearrangement. In HSE06's charge +2 the stack's own anions have bonded to each other (O120–O209), which takes two holes. A level that makes such a bond may be the stack's own, and the search reaches it beside only some defects. A cell of twice the area moves HSE06's energy of charge −2 by -0.18 eV, so the values aren't converged to better than that.", "HSE06": 1.82, "HISS": 1.45, "r²SCAN": 2.57}, {"member": "Ta in place of Hf, 1.0 Å into the monoclinic HfO₂ from interface 2, monoclinic HfO₂(001) over amorphous SiO₂ (at Hf4, which was bonded to seven O)", "HSE06": -1.45, "HISS": -2.01, "r²SCAN": -0.65}, {"member": "W in place of Hf, 1.1 Å into the monoclinic HfO₂ from interface 2, monoclinic HfO₂(001) over amorphous SiO₂ (at Hf4, which was bonded to seven O)", "note": "In HSE06 these atoms have left their sites in the clean stack, by up to 2.8 Å: in charge −2, O203; in charge −3, O131 and O203. The energies and levels of such a charge include that rearrangement.", "HSE06": 2.58, "HISS": 2.1, "r²SCAN": 3.31}, {"member": "Y in place of Hf, 0.9 Å into the monoclinic HfO₂ from interface 2, monoclinic HfO₂(001) over amorphous SiO₂ (at Hf4, which was bonded to seven O)", "note": "In HSE06's charge +1 the stack's own anions have bonded to each other (O131–O143), which takes two holes. A level that makes such a bond may be the stack's own, and the search reaches it beside only some defects.", "HSE06": 0.87, "HISS": 0.41, "r²SCAN": 1.71}], "agreement": {"margin": 0.05, "all methods": {"on_each_member's_sign": {"agree": 10, "disagree": 0, "too_close_to_tell": 1}, "on_each_pair's_order": {"agree": 55, "disagree": 0}}, "HISS against HSE06": {"on_each_member's_sign": {"agree": 11, "disagree": 0}, "on_each_pair's_order": {"agree": 55, "disagree": 0}, "mean_difference": -0.349, "mean_absolute_difference_as_percent_of_the_mean_size": 12.0, "mean_absolute_difference_in_changes_between_members_as_percent_of_their_mean_size": 6.3}, "r²SCAN against HSE06": {"on_each_member's_sign": {"agree": 8, "disagree": 0, "too_close_to_tell": 1}, "on_each_pair's_order": {"agree": 36, "disagree": 0}, "mean_difference": 0.833, "mean_absolute_difference_as_percent_of_the_mean_size": 33.8, "mean_absolute_difference_in_changes_between_members_as_percent_of_their_mean_size": 3.6}}}, {"quantity": "the formation energy of charge 0, in eV, with atoms exchanged with their elements", "methods_and_checks": ["Plane-wave PAW DFT, with waves that fade out about a cutoff of 510 eV and end at 561, the one k-point (¼, ¼, ¼) and 0.01 eV of Gaussian smearing. The meta-GGA r²SCAN and the screened hybrid HSE06 each relaxed all the atoms, at a fixed lattice. Each cell is a periodic stack of 200 to 350 atoms or so, and a charge's images are corrected for in a model of layered dielectrics. Each charge has the lowest form that a search found near that site with the charge kept at the defect. Where a level lies outside the stack's gap, one of its charges is only metastable, and may lie several eV over a form that gives its carrier to the bands. A layer's band edges are calculated apart, in the same functional on a k-mesh, and lined up by the potential at its inner atoms. They are the bulk material's, and lack a thin layer's confinement, though a monolayer's are those of the lone sheet. A crystal's have r²SCAN's shift from spin–orbit coupling, which nothing else has, and a glass's lie in the tails of its bands. Against 10 measured levels of dangling bonds at Si and SiC under SiO₂, HSE06 was 0.58 eV off on average (28% of the gap). That failed our check, as it did no better between like cases than predicting no change. On Si its +1/0 levels were on average 0.31 eV too low (28%), and its 0/−1 levels 0.13 eV too high (12%). On SiC those of a C adatom over a second-layer C, which may not be the measured centre, were 2.01 eV too high (62%). Against 46 measured levels of main-group defects in bulk crystals, placed in the middle of such stacks' channels, HSE06 gave a value for 43, and was 0.13 eV off on average (7% of the gap). That missed our marks, but beat predicting no change between like cases. Against 24 measured levels of transition metals placed likewise, HSE06 was 0.18 eV off on average (13% of the gap). That passed our check. Against 9 measured levels in insulators, which are less surely assigned, HSE06 gave a value for 7, and was 0.54 eV off on average (8% of the insulator's calculated gap), mostly too low. That missed our marks, but beat predicting no change between like cases. Against 36 measured valence offsets at insulators, HSE06 was 0.73 eV off on average (36% of their size), mostly too low. That missed our marks, but beat predicting no change between like cases. HSE06's isotropic hyperfine couplings were a median of 22% from 9 measured ones. That missed our marks, but beat predicting no change between like cases."], "members": [{"member": "Al in place of Hf, 0.6 Å into the monoclinic HfO₂ from interface 2, monoclinic HfO₂(001) over amorphous SiO₂ (at Hf4, which was bonded to seven O)", "note": "In HSE06's charge +1 the stack's own anions have bonded to each other (O137–O139), which takes two holes. A level that makes such a bond may be the stack's own, and the search reaches it beside only some defects.", "HSE06": 4.72, "HISS": 5.05, "r²SCAN": 4.55}, {"member": "C in place of Hf, 0.4 Å into the monoclinic HfO₂ from interface 2, monoclinic HfO₂(001) over amorphous SiO₂ (at Hf4, which was bonded to seven O)", "note": "In HSE06 these atoms have left their sites in the clean stack, by up to 1.9 Å: in charge +2, +1, 0 and −2, C268. The energies and levels of such a charge include that rearrangement. In HSE06's charge +2 the stack's own anions have bonded to each other (O120–O209), which takes two holes. A level that makes such a bond may be the stack's own, and the search reaches it beside only some defects.", "HSE06": 7.66, "HISS": 8.15, "r²SCAN": 8.1}, {"member": "Ge in place of Hf, 0.5 Å into the monoclinic HfO₂ from interface 2, monoclinic HfO₂(001) over amorphous SiO₂ (at Hf4, which was bonded to seven O)", "note": "In HSE06 these atoms have left their sites in the clean stack, by up to 1.6 Å: in charge +1, Ge268. The energies and levels of such a charge include that rearrangement. In HSE06's charge +2 the stack's own anions have bonded to each other (O120–O209), which takes two holes. A level that makes such a bond may be the stack's own, and the search reaches it beside only some defects.", "HSE06": 6.05, "HISS": 6.4, "r²SCAN": 6.24}, {"member": "La in place of Hf, 0.9 Å into the monoclinic HfO₂ from interface 2, monoclinic HfO₂(001) over amorphous SiO₂ (at Hf4, which was bonded to seven O)", "note": "In HSE06's charge +1 the stack's own anions have bonded to each other (O143–O234), which takes two holes. A level that makes such a bond may be the stack's own, and the search reaches it beside only some defects.", "HSE06": 2.71, "HISS": 2.84, "r²SCAN": 2.56}, {"member": "Mg in place of Hf, 1.2 Å into the monoclinic HfO₂ from interface 2, monoclinic HfO₂(001) over amorphous SiO₂ (at Hf4, which was bonded to seven O)", "note": "In HSE06's charge +2 and 0 the stack's own anions have bonded to each other (O131–O143 and O137–O203), which takes two holes. A level that makes such a bond may be the stack's own, and the search reaches it beside only some defects. ", "HSE06": 7.28, "HISS": 7.7, "r²SCAN": 7.33}, {"member": "Nb in place of Hf, 1.0 Å into the monoclinic HfO₂ from interface 2, monoclinic HfO₂(001) over amorphous SiO₂ (at Hf4, which was bonded to seven O)", "HSE06": 3.36, "HISS": 3.18, "r²SCAN": 3.51}, {"member": "Sc in place of Hf, 1.1 Å into the monoclinic HfO₂ from interface 2, monoclinic HfO₂(001) over amorphous SiO₂ (at Hf4, which was bonded to seven O)", "note": "In HSE06's charge +1 the stack's own anions have bonded to each other (O137–O203), which takes two holes. A level that makes such a bond may be the stack's own, and the search reaches it beside only some defects.", "HSE06": 2.71, "HISS": 2.93, "r²SCAN": 2.64}, {"member": "Si in place of Hf, 0.4 Å into the monoclinic HfO₂ from interface 2, monoclinic HfO₂(001) over amorphous SiO₂ (at Hf4, which was bonded to seven O)", "note": "In HSE06 these atoms have left their sites in the clean stack, by up to 2.0 Å: in charge +1 and −1, Si268; in charge −2, Si268 and O131. The energies and levels of such a charge include that rearrangement. In HSE06's charge +2 the stack's own anions have bonded to each other (O120–O209), which takes two holes. A level that makes such a bond may be the stack's own, and the search reaches it beside only some defects. A cell of twice the area moves HSE06's energy of charge −2 by -0.18 eV, so the values aren't converged to better than that.", "HSE06": 2.8, "HISS": 2.96, "r²SCAN": 2.92}, {"member": "Ta in place of Hf, 1.0 Å into the monoclinic HfO₂ from interface 2, monoclinic HfO₂(001) over amorphous SiO₂ (at Hf4, which was bonded to seven O)", "HSE06": 3.41, "HISS": 3.39, "r²SCAN": 3.47}, {"member": "Ti in place of Hf, 0.8 Å into the monoclinic HfO₂ from interface 2, monoclinic HfO₂(001) over amorphous SiO₂ (at Hf4, which was bonded to seven O)", "note": "In HSE06 the search found a lower electronic state for charge −2, whose energy is given without a relaxation of its own. In r²SCAN the search found a lower electronic state for charge −2, whose energy is given without a relaxation of its own.", "HSE06": 1.26, "HISS": 1.33, "r²SCAN": 1.39}, {"member": "W in place of Hf, 1.1 Å into the monoclinic HfO₂ from interface 2, monoclinic HfO₂(001) over amorphous SiO₂ (at Hf4, which was bonded to seven O)", "note": "In HSE06 these atoms have left their sites in the clean stack, by up to 2.8 Å: in charge −2, O203; in charge −3, O131 and O203. The energies and levels of such a charge include that rearrangement.", "HSE06": 6.33, "HISS": 6.32, "r²SCAN": 6.39}, {"member": "Y in place of Hf, 0.9 Å into the monoclinic HfO₂ from interface 2, monoclinic HfO₂(001) over amorphous SiO₂ (at Hf4, which was bonded to seven O)", "note": "In HSE06's charge +1 the stack's own anions have bonded to each other (O131–O143), which takes two holes. A level that makes such a bond may be the stack's own, and the search reaches it beside only some defects.", "HSE06": 2.41, "HISS": 2.49, "r²SCAN": 2.26}], "agreement": {"margin": 0.05, "all methods": {"on_each_member's_sign": {"agree": 12, "disagree": 0}, "on_each_pair's_order": {"agree": 62, "disagree": 1, "too_close_to_tell": 3}}, "HISS against HSE06": {"on_each_member's_sign": {"agree": 12, "disagree": 0}, "on_each_pair's_order": {"agree": 62, "disagree": 1, "too_close_to_tell": 3}, "mean_difference": 0.17, "mean_absolute_difference_as_percent_of_the_mean_size": 4.9, "mean_absolute_difference_in_changes_between_members_as_percent_of_their_mean_size": 9.6}, "r²SCAN against HSE06": {"on_each_member's_sign": {"agree": 12, "disagree": 0}, "on_each_pair's_order": {"agree": 64, "disagree": 0, "too_close_to_tell": 2}, "mean_difference": 0.055, "mean_absolute_difference_as_percent_of_the_mean_size": 3.4, "mean_absolute_difference_in_changes_between_members_as_percent_of_their_mean_size": 8.1}}}, {"quantity": "the formation energy of charge −1, in eV, with atoms exchanged with their elements and the Fermi level at the valence edge of monoclinic HfO₂", "methods_and_checks": ["Plane-wave PAW DFT, with waves that fade out about a cutoff of 510 eV and end at 561, the one k-point (¼, ¼, ¼) and 0.01 eV of Gaussian smearing. The meta-GGA r²SCAN and the screened hybrid HSE06 each relaxed all the atoms, at a fixed lattice. Each cell is a periodic stack of 200 to 350 atoms or so, and a charge's images are corrected for in a model of layered dielectrics. Each charge has the lowest form that a search found near that site with the charge kept at the defect. Where a level lies outside the stack's gap, one of its charges is only metastable, and may lie several eV over a form that gives its carrier to the bands. A layer's band edges are calculated apart, in the same functional on a k-mesh, and lined up by the potential at its inner atoms. They are the bulk material's, and lack a thin layer's confinement, though a monolayer's are those of the lone sheet. A crystal's have r²SCAN's shift from spin–orbit coupling, which nothing else has, and a glass's lie in the tails of its bands. Against 10 measured levels of dangling bonds at Si and SiC under SiO₂, HSE06 was 0.58 eV off on average (28% of the gap). That failed our check, as it did no better between like cases than predicting no change. On Si its +1/0 levels were on average 0.31 eV too low (28%), and its 0/−1 levels 0.13 eV too high (12%). On SiC those of a C adatom over a second-layer C, which may not be the measured centre, were 2.01 eV too high (62%). Against 46 measured levels of main-group defects in bulk crystals, placed in the middle of such stacks' channels, HSE06 gave a value for 43, and was 0.13 eV off on average (7% of the gap). That missed our marks, but beat predicting no change between like cases. Against 24 measured levels of transition metals placed likewise, HSE06 was 0.18 eV off on average (13% of the gap). That passed our check. Against 9 measured levels in insulators, which are less surely assigned, HSE06 gave a value for 7, and was 0.54 eV off on average (8% of the insulator's calculated gap), mostly too low. That missed our marks, but beat predicting no change between like cases. Against 36 measured valence offsets at insulators, HSE06 was 0.73 eV off on average (36% of their size), mostly too low. That missed our marks, but beat predicting no change between like cases. HSE06's isotropic hyperfine couplings were a median of 22% from 9 measured ones. That missed our marks, but beat predicting no change between like cases."], "members": [{"member": "Al in place of Hf, 0.6 Å into the monoclinic HfO₂ from interface 2, monoclinic HfO₂(001) over amorphous SiO₂ (at Hf4, which was bonded to seven O)", "note": "In HSE06's charge +1 the stack's own anions have bonded to each other (O137–O139), which takes two holes. A level that makes such a bond may be the stack's own, and the search reaches it beside only some defects.", "HSE06": 5.79, "HISS": 6.52, "r²SCAN": 5.02}, {"member": "C in place of Hf, 0.4 Å into the monoclinic HfO₂ from interface 2, monoclinic HfO₂(001) over amorphous SiO₂ (at Hf4, which was bonded to seven O)", "note": "In HSE06 these atoms have left their sites in the clean stack, by up to 1.9 Å: in charge +2, +1, 0 and −2, C268. The energies and levels of such a charge include that rearrangement. In HSE06's charge +2 the stack's own anions have bonded to each other (O120–O209), which takes two holes. A level that makes such a bond may be the stack's own, and the search reaches it beside only some defects.", "HSE06": 13.14, "HISS": 14.32, "r²SCAN": 12.72}, {"member": "Ge in place of Hf, 0.5 Å into the monoclinic HfO₂ from interface 2, monoclinic HfO₂(001) over amorphous SiO₂ (at Hf4, which was bonded to seven O)", "note": "In HSE06 these atoms have left their sites in the clean stack, by up to 1.6 Å: in charge +1, Ge268. The energies and levels of such a charge include that rearrangement. In HSE06's charge +2 the stack's own anions have bonded to each other (O120–O209), which takes two holes. A level that makes such a bond may be the stack's own, and the search reaches it beside only some defects.", "HSE06": 10.63, "HISS": 11.73, "r²SCAN": 9.91}, {"member": "La in place of Hf, 0.9 Å into the monoclinic HfO₂ from interface 2, monoclinic HfO₂(001) over amorphous SiO₂ (at Hf4, which was bonded to seven O)", "note": "In HSE06's charge +1 the stack's own anions have bonded to each other (O143–O234), which takes two holes. A level that makes such a bond may be the stack's own, and the search reaches it beside only some defects.", "HSE06": 4.17, "HISS": 4.88, "r²SCAN": 3.36}, {"member": "Mg in place of Hf, 1.2 Å into the monoclinic HfO₂ from interface 2, monoclinic HfO₂(001) over amorphous SiO₂ (at Hf4, which was bonded to seven O)", "note": "In HSE06's charge +2 and 0 the stack's own anions have bonded to each other (O131–O143 and O137–O203), which takes two holes. A level that makes such a bond may be the stack's own, and the search reaches it beside only some defects. ", "HSE06": 9.02, "HISS": 9.96, "r²SCAN": 8.05}, {"member": "Nb in place of Hf, 1.0 Å into the monoclinic HfO₂ from interface 2, monoclinic HfO₂(001) over amorphous SiO₂ (at Hf4, which was bonded to seven O)", "HSE06": 8.48, "HISS": 8.91, "r²SCAN": 7.84}, {"member": "Sc in place of Hf, 1.1 Å into the monoclinic HfO₂ from interface 2, monoclinic HfO₂(001) over amorphous SiO₂ (at Hf4, which was bonded to seven O)", "note": "In HSE06's charge +1 the stack's own anions have bonded to each other (O137–O203), which takes two holes. A level that makes such a bond may be the stack's own, and the search reaches it beside only some defects.", "HSE06": 3.98, "HISS": 4.65, "r²SCAN": 3.3}, {"member": "Si in place of Hf, 0.4 Å into the monoclinic HfO₂ from interface 2, monoclinic HfO₂(001) over amorphous SiO₂ (at Hf4, which was bonded to seven O)", "note": "In HSE06 these atoms have left their sites in the clean stack, by up to 2.0 Å: in charge +1 and −1, Si268; in charge −2, Si268 and O131. The energies and levels of such a charge include that rearrangement. In HSE06's charge +2 the stack's own anions have bonded to each other (O120–O209), which takes two holes. A level that makes such a bond may be the stack's own, and the search reaches it beside only some defects. A cell of twice the area moves HSE06's energy of charge −2 by -0.18 eV, so the values aren't converged to better than that.", "HSE06": 8.27, "HISS": 9.09, "r²SCAN": 7.6}, {"member": "Ta in place of Hf, 1.0 Å into the monoclinic HfO₂ from interface 2, monoclinic HfO₂(001) over amorphous SiO₂ (at Hf4, which was bonded to seven O)", "HSE06": 9.09, "HISS": 9.85, "r²SCAN": 8.27}, {"member": "Ti in place of Hf, 0.8 Å into the monoclinic HfO₂ from interface 2, monoclinic HfO₂(001) over amorphous SiO₂ (at Hf4, which was bonded to seven O)", "note": "In HSE06 the search found a lower electronic state for charge −2, whose energy is given without a relaxation of its own. In r²SCAN the search found a lower electronic state for charge −2, whose energy is given without a relaxation of its own.", "HSE06": 5.82, "HISS": 6.15, "r²SCAN": 5.48}, {"member": "W in place of Hf, 1.1 Å into the monoclinic HfO₂ from interface 2, monoclinic HfO₂(001) over amorphous SiO₂ (at Hf4, which was bonded to seven O)", "note": "In HSE06 these atoms have left their sites in the clean stack, by up to 2.8 Å: in charge −2, O203; in charge −3, O131 and O203. The energies and levels of such a charge include that rearrangement.", "HSE06": 11.46, "HISS": 12.07, "r²SCAN": 10.8}, {"member": "Y in place of Hf, 0.9 Å into the monoclinic HfO₂ from interface 2, monoclinic HfO₂(001) over amorphous SiO₂ (at Hf4, which was bonded to seven O)", "note": "In HSE06's charge +1 the stack's own anions have bonded to each other (O131–O143), which takes two holes. A level that makes such a bond may be the stack's own, and the search reaches it beside only some defects.", "HSE06": 3.86, "HISS": 4.52, "r²SCAN": 3.07}], "agreement": {"margin": 0.05, "all methods": {"on_each_member's_sign": {"agree": 12, "disagree": 0}, "on_each_pair's_order": {"agree": 63, "disagree": 3}}, "HISS against HSE06": {"on_each_member's_sign": {"agree": 12, "disagree": 0}, "on_each_pair's_order": {"agree": 63, "disagree": 2, "too_close_to_tell": 1}, "mean_difference": 0.745, "mean_absolute_difference_as_percent_of_the_mean_size": 9.5, "mean_absolute_difference_in_changes_between_members_as_percent_of_their_mean_size": 7.8}, "r²SCAN against HSE06": {"on_each_member's_sign": {"agree": 12, "disagree": 0}, "on_each_pair's_order": {"agree": 65, "disagree": 0, "too_close_to_tell": 1}, "mean_difference": -0.691, "mean_absolute_difference_as_percent_of_the_mean_size": 8.8, "mean_absolute_difference_in_changes_between_members_as_percent_of_their_mean_size": 5.3}}}, {"quantity": "the level +2/+1, in eV over the valence edge of monoclinic HfO₂", "methods_and_checks": ["Plane-wave PAW DFT, with waves that fade out about a cutoff of 510 eV and end at 561, the one k-point (¼, ¼, ¼) and 0.01 eV of Gaussian smearing. The meta-GGA r²SCAN and the screened hybrid HSE06 each relaxed all the atoms, at a fixed lattice. Each cell is a periodic stack of 200 to 350 atoms or so, and a charge's images are corrected for in a model of layered dielectrics. Each charge has the lowest form that a search found near that site with the charge kept at the defect. Where a level lies outside the stack's gap, one of its charges is only metastable, and may lie several eV over a form that gives its carrier to the bands. A layer's band edges are calculated apart, in the same functional on a k-mesh, and lined up by the potential at its inner atoms. They are the bulk material's, and lack a thin layer's confinement, though a monolayer's are those of the lone sheet. A crystal's have r²SCAN's shift from spin–orbit coupling, which nothing else has, and a glass's lie in the tails of its bands. Against 10 measured levels of dangling bonds at Si and SiC under SiO₂, HSE06 was 0.58 eV off on average (28% of the gap). That failed our check, as it did no better between like cases than predicting no change. On Si its +1/0 levels were on average 0.31 eV too low (28%), and its 0/−1 levels 0.13 eV too high (12%). On SiC those of a C adatom over a second-layer C, which may not be the measured centre, were 2.01 eV too high (62%). Against 46 measured levels of main-group defects in bulk crystals, placed in the middle of such stacks' channels, HSE06 gave a value for 43, and was 0.13 eV off on average (7% of the gap). That missed our marks, but beat predicting no change between like cases. Against 24 measured levels of transition metals placed likewise, HSE06 was 0.18 eV off on average (13% of the gap). That passed our check. Against 9 measured levels in insulators, which are less surely assigned, HSE06 gave a value for 7, and was 0.54 eV off on average (8% of the insulator's calculated gap), mostly too low. That missed our marks, but beat predicting no change between like cases. Against 36 measured valence offsets at insulators, HSE06 was 0.73 eV off on average (36% of their size), mostly too low. That missed our marks, but beat predicting no change between like cases. HSE06's isotropic hyperfine couplings were a median of 22% from 9 measured ones. That missed our marks, but beat predicting no change between like cases."], "members": [{"member": "C in place of Hf, 0.4 Å into the monoclinic HfO₂ from interface 2, monoclinic HfO₂(001) over amorphous SiO₂ (at Hf4, which was bonded to seven O)", "note": "In HSE06 these two charges are never the lowest together. In HSE06 these atoms have left their sites in the clean stack, by up to 1.9 Å: in charge +2, +1, 0 and −2, C268. The energies and levels of such a charge include that rearrangement. In HSE06's charge +2 the stack's own anions have bonded to each other (O120–O209), which takes two holes. A level that makes such a bond may be the stack's own, and the search reaches it beside only some defects.", "HSE06": 1.14, "HISS": 1.59, "TASK": 0.48}, {"member": "Ge in place of Hf, 0.5 Å into the monoclinic HfO₂ from interface 2, monoclinic HfO₂(001) over amorphous SiO₂ (at Hf4, which was bonded to seven O)", "note": "In HSE06 these two charges are never the lowest together. In HSE06 these atoms have left their sites in the clean stack, by up to 1.6 Å: in charge +1, Ge268. The energies and levels of such a charge include that rearrangement. In HSE06's charge +2 the stack's own anions have bonded to each other (O120–O209), which takes two holes. A level that makes such a bond may be the stack's own, and the search reaches it beside only some defects.", "HSE06": 1.78, "HISS": 2.37, "TASK": 0.75, "r²SCAN": 0.75}, {"member": "Mg in place of Hf, 1.2 Å into the monoclinic HfO₂ from interface 2, monoclinic HfO₂(001) over amorphous SiO₂ (at Hf4, which was bonded to seven O)", "note": "In HSE06 these two charges are never the lowest together. In HSE06's charge +2 and 0 the stack's own anions have bonded to each other (O131–O143 and O137–O203), which takes two holes. A level that makes such a bond may be the stack's own, and the search reaches it beside only some defects. ", "HSE06": 1.61, "HISS": 2.06, "TASK": 0.73}, {"member": "Si in place of Hf, 0.4 Å into the monoclinic HfO₂ from interface 2, monoclinic HfO₂(001) over amorphous SiO₂ (at Hf4, which was bonded to seven O)", "note": "In HSE06 these two charges are never the lowest together. In HSE06 these atoms have left their sites in the clean stack, by up to 2.0 Å: in charge +1 and −1, Si268; in charge −2, Si268 and O131. The energies and levels of such a charge include that rearrangement. In HSE06's charge +2 the stack's own anions have bonded to each other (O120–O209), which takes two holes. A level that makes such a bond may be the stack's own, and the search reaches it beside only some defects. A cell of twice the area moves HSE06's energy of charge −2 by -0.18 eV, so the values aren't converged to better than that.", "HSE06": 1.6, "HISS": 2.14, "TASK": 0.56, "r²SCAN": 0.59}, {"member": "W in place of Hf, 1.1 Å into the monoclinic HfO₂ from interface 2, monoclinic HfO₂(001) over amorphous SiO₂ (at Hf4, which was bonded to seven O)", "note": "In HSE06 these atoms have left their sites in the clean stack, by up to 2.8 Å: in charge −2, O203; in charge −3, O131 and O203. The energies and levels of such a charge include that rearrangement.", "HSE06": 3.1, "HISS": 3.41, "TASK": 3.26, "r²SCAN": 2.48}], "agreement": {"margin": 0.05, "HISS against HSE06": {"on_each_member's_sign": {"agree": 5, "disagree": 0}, "on_each_pair's_order": {"agree": 9, "disagree": 0, "too_close_to_tell": 1}, "mean_difference": 0.468, "mean_absolute_difference_as_percent_of_the_mean_size": 25.4, "mean_absolute_difference_in_changes_between_members_as_percent_of_their_mean_size": 15.9}, "TASK against HSE06": {"on_each_member's_sign": {"agree": 5, "disagree": 0}, "on_each_pair's_order": {"agree": 8, "disagree": 0, "too_close_to_tell": 2}, "mean_difference": -0.69, "mean_absolute_difference_as_percent_of_the_mean_size": 40.8, "mean_absolute_difference_in_changes_between_members_as_percent_of_their_mean_size": 67.6}, "r²SCAN against HSE06": {"on_each_member's_sign": {"agree": 3, "disagree": 0}, "on_each_pair's_order": {"agree": 3, "disagree": 0}, "mean_difference": -0.887, "mean_absolute_difference_as_percent_of_the_mean_size": 41.0, "mean_absolute_difference_in_changes_between_members_as_percent_of_their_mean_size": 27.3}}}, {"quantity": "the level +2/0, in eV over the valence edge of monoclinic HfO₂", "methods_and_checks": ["Plane-wave PAW DFT, with waves that fade out about a cutoff of 510 eV and end at 561, the one k-point (¼, ¼, ¼) and 0.01 eV of Gaussian smearing. The meta-GGA r²SCAN and the screened hybrid HSE06 each relaxed all the atoms, at a fixed lattice. Each cell is a periodic stack of 200 to 350 atoms or so, and a charge's images are corrected for in a model of layered dielectrics. Each charge has the lowest form that a search found near that site with the charge kept at the defect. Where a level lies outside the stack's gap, one of its charges is only metastable, and may lie several eV over a form that gives its carrier to the bands. A layer's band edges are calculated apart, in the same functional on a k-mesh, and lined up by the potential at its inner atoms. They are the bulk material's, and lack a thin layer's confinement, though a monolayer's are those of the lone sheet. A crystal's have r²SCAN's shift from spin–orbit coupling, which nothing else has, and a glass's lie in the tails of its bands. Against 10 measured levels of dangling bonds at Si and SiC under SiO₂, HSE06 was 0.58 eV off on average (28% of the gap). That failed our check, as it did no better between like cases than predicting no change. On Si its +1/0 levels were on average 0.31 eV too low (28%), and its 0/−1 levels 0.13 eV too high (12%). On SiC those of a C adatom over a second-layer C, which may not be the measured centre, were 2.01 eV too high (62%). Against 46 measured levels of main-group defects in bulk crystals, placed in the middle of such stacks' channels, HSE06 gave a value for 43, and was 0.13 eV off on average (7% of the gap). That missed our marks, but beat predicting no change between like cases. Against 24 measured levels of transition metals placed likewise, HSE06 was 0.18 eV off on average (13% of the gap). That passed our check. Against 9 measured levels in insulators, which are less surely assigned, HSE06 gave a value for 7, and was 0.54 eV off on average (8% of the insulator's calculated gap), mostly too low. That missed our marks, but beat predicting no change between like cases. Against 36 measured valence offsets at insulators, HSE06 was 0.73 eV off on average (36% of their size), mostly too low. That missed our marks, but beat predicting no change between like cases. HSE06's isotropic hyperfine couplings were a median of 22% from 9 measured ones. That missed our marks, but beat predicting no change between like cases."], "members": [{"member": "C in place of Hf, 0.4 Å into the monoclinic HfO₂ from interface 2, monoclinic HfO₂(001) over amorphous SiO₂ (at Hf4, which was bonded to seven O)", "note": "In HSE06 these atoms have left their sites in the clean stack, by up to 1.9 Å: in charge +2, +1, 0 and −2, C268. The energies and levels of such a charge include that rearrangement. In HSE06's charge +2 the stack's own anions have bonded to each other (O120–O209), which takes two holes. A level that makes such a bond may be the stack's own, and the search reaches it beside only some defects.", "HSE06": 1.08, "HISS": 1.57, "TASK": 0.43}, {"member": "Ge in place of Hf, 0.5 Å into the monoclinic HfO₂ from interface 2, monoclinic HfO₂(001) over amorphous SiO₂ (at Hf4, which was bonded to seven O)", "note": "In HSE06 these atoms have left their sites in the clean stack, by up to 1.6 Å: in charge +1, Ge268. The energies and levels of such a charge include that rearrangement. In HSE06's charge +2 the stack's own anions have bonded to each other (O120–O209), which takes two holes. A level that makes such a bond may be the stack's own, and the search reaches it beside only some defects.", "HSE06": 1.21, "HISS": 1.73, "TASK": 0.35, "r²SCAN": 0.39}, {"member": "Mg in place of Hf, 1.2 Å into the monoclinic HfO₂ from interface 2, monoclinic HfO₂(001) over amorphous SiO₂ (at Hf4, which was bonded to seven O)", "note": "In HSE06's charge +2 and 0 the stack's own anions have bonded to each other (O131–O143 and O137–O203), which takes two holes. A level that makes such a bond may be the stack's own, and the search reaches it beside only some defects. ", "HSE06": 1.37, "HISS": 1.92, "TASK": 0.58}, {"member": "Si in place of Hf, 0.4 Å into the monoclinic HfO₂ from interface 2, monoclinic HfO₂(001) over amorphous SiO₂ (at Hf4, which was bonded to seven O)", "note": "In HSE06 these atoms have left their sites in the clean stack, by up to 2.0 Å: in charge +1 and −1, Si268; in charge −2, Si268 and O131. The energies and levels of such a charge include that rearrangement. In HSE06's charge +2 the stack's own anions have bonded to each other (O120–O209), which takes two holes. A level that makes such a bond may be the stack's own, and the search reaches it beside only some defects. A cell of twice the area moves HSE06's energy of charge −2 by -0.18 eV, so the values aren't converged to better than that.", "HSE06": 1.29, "HISS": 1.82, "TASK": 0.36, "r²SCAN": 0.47}], "agreement": {"margin": 0.05, "HISS against HSE06": {"on_each_member's_sign": {"agree": 4, "disagree": 0}, "on_each_pair's_order": {"agree": 6, "disagree": 0}, "mean_difference": 0.522, "mean_absolute_difference_as_percent_of_the_mean_size": 42.2, "mean_absolute_difference_in_changes_between_members_as_percent_of_their_mean_size": 20.0}, "TASK against HSE06": {"on_each_member's_sign": {"agree": 4, "disagree": 0}, "on_each_pair's_order": {"agree": 3, "disagree": 2, "too_close_to_tell": 1}, "mean_difference": -0.808, "mean_absolute_difference_as_percent_of_the_mean_size": 65.3, "mean_absolute_difference_in_changes_between_members_as_percent_of_their_mean_size": 95.8}, "r²SCAN against HSE06": {"on_each_member's_sign": {"agree": 2, "disagree": 0}, "on_each_pair's_order": {"agree": 1, "disagree": 0}, "mean_difference": -0.82, "mean_absolute_difference_as_percent_of_the_mean_size": 65.6, "mean_absolute_difference_in_changes_between_members_as_percent_of_their_mean_size": 0.0}}}, {"quantity": "the level 0/−2, in eV over the valence edge of monoclinic HfO₂", "methods_and_checks": ["Plane-wave PAW DFT, with waves that fade out about a cutoff of 510 eV and end at 561, the one k-point (¼, ¼, ¼) and 0.01 eV of Gaussian smearing. The meta-GGA r²SCAN and the screened hybrid HSE06 each relaxed all the atoms, at a fixed lattice. Each cell is a periodic stack of 200 to 350 atoms or so, and a charge's images are corrected for in a model of layered dielectrics. Each charge has the lowest form that a search found near that site with the charge kept at the defect. Where a level lies outside the stack's gap, one of its charges is only metastable, and may lie several eV over a form that gives its carrier to the bands. A layer's band edges are calculated apart, in the same functional on a k-mesh, and lined up by the potential at its inner atoms. They are the bulk material's, and lack a thin layer's confinement, though a monolayer's are those of the lone sheet. A crystal's have r²SCAN's shift from spin–orbit coupling, which nothing else has, and a glass's lie in the tails of its bands. Against 10 measured levels of dangling bonds at Si and SiC under SiO₂, HSE06 was 0.58 eV off on average (28% of the gap). That failed our check, as it did no better between like cases than predicting no change. On Si its +1/0 levels were on average 0.31 eV too low (28%), and its 0/−1 levels 0.13 eV too high (12%). On SiC those of a C adatom over a second-layer C, which may not be the measured centre, were 2.01 eV too high (62%). Against 46 measured levels of main-group defects in bulk crystals, placed in the middle of such stacks' channels, HSE06 gave a value for 43, and was 0.13 eV off on average (7% of the gap). That missed our marks, but beat predicting no change between like cases. Against 24 measured levels of transition metals placed likewise, HSE06 was 0.18 eV off on average (13% of the gap). That passed our check. Against 9 measured levels in insulators, which are less surely assigned, HSE06 gave a value for 7, and was 0.54 eV off on average (8% of the insulator's calculated gap), mostly too low. That missed our marks, but beat predicting no change between like cases. Against 36 measured valence offsets at insulators, HSE06 was 0.73 eV off on average (36% of their size), mostly too low. That missed our marks, but beat predicting no change between like cases. HSE06's isotropic hyperfine couplings were a median of 22% from 9 measured ones. That missed our marks, but beat predicting no change between like cases."], "members": [{"member": "C in place of Hf, 0.4 Å into the monoclinic HfO₂ from interface 2, monoclinic HfO₂(001) over amorphous SiO₂ (at Hf4, which was bonded to seven O)", "note": "In HSE06 these atoms have left their sites in the clean stack, by up to 1.9 Å: in charge +2, +1, 0 and −2, C268. The energies and levels of such a charge include that rearrangement. In HSE06's charge +2 the stack's own anions have bonded to each other (O120–O209), which takes two holes. A level that makes such a bond may be the stack's own, and the search reaches it beside only some defects.", "HSE06": 4.52, "HISS": 5.23, "TASK": 3.82, "r²SCAN": 3.66}, {"member": "Ge in place of Hf, 0.5 Å into the monoclinic HfO₂ from interface 2, monoclinic HfO₂(001) over amorphous SiO₂ (at Hf4, which was bonded to seven O)", "note": "In HSE06 these atoms have left their sites in the clean stack, by up to 1.6 Å: in charge +1, Ge268. The energies and levels of such a charge include that rearrangement. In HSE06's charge +2 the stack's own anions have bonded to each other (O120–O209), which takes two holes. A level that makes such a bond may be the stack's own, and the search reaches it beside only some defects.", "HSE06": 4.17, "HISS": 4.88, "TASK": 4.01, "r²SCAN": 3.35}, {"member": "Si in place of Hf, 0.4 Å into the monoclinic HfO₂ from interface 2, monoclinic HfO₂(001) over amorphous SiO₂ (at Hf4, which was bonded to seven O)", "note": "In HSE06 these atoms have left their sites in the clean stack, by up to 2.0 Å: in charge +1 and −1, Si268; in charge −2, Si268 and O131. The energies and levels of such a charge include that rearrangement. In HSE06's charge +2 the stack's own anions have bonded to each other (O120–O209), which takes two holes. A level that makes such a bond may be the stack's own, and the search reaches it beside only some defects. A cell of twice the area moves HSE06's energy of charge −2 by -0.18 eV, so the values aren't converged to better than that.", "HSE06": 5.3, "HISS": 6.01, "TASK": 5.32, "r²SCAN": 4.53}, {"member": "W in place of Hf, 1.1 Å into the monoclinic HfO₂ from interface 2, monoclinic HfO₂(001) over amorphous SiO₂ (at Hf4, which was bonded to seven O)", "note": "In HSE06 these atoms have left their sites in the clean stack, by up to 2.8 Å: in charge −2, O203; in charge −3, O131 and O203. The energies and levels of such a charge include that rearrangement.", "HSE06": 5.26, "HISS": 6.05, "TASK": 4.82, "r²SCAN": 4.39}], "agreement": {"margin": 0.05, "HISS against HSE06": {"on_each_member's_sign": {"agree": 4, "disagree": 0}, "on_each_pair's_order": {"agree": 5, "disagree": 0, "too_close_to_tell": 1}, "mean_difference": 0.73, "mean_absolute_difference_as_percent_of_the_mean_size": 15.2, "mean_absolute_difference_in_changes_between_members_as_percent_of_their_mean_size": 5.8}, "TASK against HSE06": {"on_each_member's_sign": {"agree": 4, "disagree": 0}, "on_each_pair's_order": {"agree": 4, "disagree": 1, "too_close_to_tell": 1}, "mean_difference": -0.32, "mean_absolute_difference_as_percent_of_the_mean_size": 6.9, "mean_absolute_difference_in_changes_between_members_as_percent_of_their_mean_size": 59.1}, "r²SCAN against HSE06": {"on_each_member's_sign": {"agree": 4, "disagree": 0}, "on_each_pair's_order": {"agree": 5, "disagree": 0, "too_close_to_tell": 1}, "mean_difference": -0.83, "mean_absolute_difference_as_percent_of_the_mean_size": 17.2, "mean_absolute_difference_in_changes_between_members_as_percent_of_their_mean_size": 8.2}}}, {"quantity": "the level −1/−2, in eV over the valence edge of monoclinic HfO₂", "methods_and_checks": ["Plane-wave PAW DFT, with waves that fade out about a cutoff of 510 eV and end at 561, the one k-point (¼, ¼, ¼) and 0.01 eV of Gaussian smearing. The meta-GGA r²SCAN and the screened hybrid HSE06 each relaxed all the atoms, at a fixed lattice. Each cell is a periodic stack of 200 to 350 atoms or so, and a charge's images are corrected for in a model of layered dielectrics. Each charge has the lowest form that a search found near that site with the charge kept at the defect. Where a level lies outside the stack's gap, one of its charges is only metastable, and may lie several eV over a form that gives its carrier to the bands. A layer's band edges are calculated apart, in the same functional on a k-mesh, and lined up by the potential at its inner atoms. They are the bulk material's, and lack a thin layer's confinement, though a monolayer's are those of the lone sheet. A crystal's have r²SCAN's shift from spin–orbit coupling, which nothing else has, and a glass's lie in the tails of its bands. Against 10 measured levels of dangling bonds at Si and SiC under SiO₂, HSE06 was 0.58 eV off on average (28% of the gap). That failed our check, as it did no better between like cases than predicting no change. On Si its +1/0 levels were on average 0.31 eV too low (28%), and its 0/−1 levels 0.13 eV too high (12%). On SiC those of a C adatom over a second-layer C, which may not be the measured centre, were 2.01 eV too high (62%). Against 46 measured levels of main-group defects in bulk crystals, placed in the middle of such stacks' channels, HSE06 gave a value for 43, and was 0.13 eV off on average (7% of the gap). That missed our marks, but beat predicting no change between like cases. Against 24 measured levels of transition metals placed likewise, HSE06 was 0.18 eV off on average (13% of the gap). That passed our check. Against 9 measured levels in insulators, which are less surely assigned, HSE06 gave a value for 7, and was 0.54 eV off on average (8% of the insulator's calculated gap), mostly too low. That missed our marks, but beat predicting no change between like cases. Against 36 measured valence offsets at insulators, HSE06 was 0.73 eV off on average (36% of their size), mostly too low. That missed our marks, but beat predicting no change between like cases. HSE06's isotropic hyperfine couplings were a median of 22% from 9 measured ones. That missed our marks, but beat predicting no change between like cases."], "members": [{"member": "C in place of Hf, 0.4 Å into the monoclinic HfO₂ from interface 2, monoclinic HfO₂(001) over amorphous SiO₂ (at Hf4, which was bonded to seven O)", "note": "In HSE06 these two charges are never the lowest together. In HSE06 these atoms have left their sites in the clean stack, by up to 1.9 Å: in charge +2, +1, 0 and −2, C268. The energies and levels of such a charge include that rearrangement. In HSE06's charge +2 the stack's own anions have bonded to each other (O120–O209), which takes two holes. A level that makes such a bond may be the stack's own, and the search reaches it beside only some defects.", "HSE06": 3.56, "HISS": 4.29, "TASK": 2.43, "r²SCAN": 2.69}, {"member": "Ge in place of Hf, 0.5 Å into the monoclinic HfO₂ from interface 2, monoclinic HfO₂(001) over amorphous SiO₂ (at Hf4, which was bonded to seven O)", "note": "In HSE06 these two charges are never the lowest together. In HSE06 these atoms have left their sites in the clean stack, by up to 1.6 Å: in charge +1, Ge268. The energies and levels of such a charge include that rearrangement. In HSE06's charge +2 the stack's own anions have bonded to each other (O120–O209), which takes two holes. A level that makes such a bond may be the stack's own, and the search reaches it beside only some defects.", "HSE06": 3.77, "HISS": 4.44, "TASK": 3.64, "r²SCAN": 3.03}, {"member": "Mg in place of Hf, 1.2 Å into the monoclinic HfO₂ from interface 2, monoclinic HfO₂(001) over amorphous SiO₂ (at Hf4, which was bonded to seven O)", "note": "In HSE06's charge +2 and 0 the stack's own anions have bonded to each other (O131–O143 and O137–O203), which takes two holes. A level that makes such a bond may be the stack's own, and the search reaches it beside only some defects. ", "HSE06": 1.76, "HISS": 2.34, "TASK": 1.1, "r²SCAN": 1.11}, {"member": "Si in place of Hf, 0.4 Å into the monoclinic HfO₂ from interface 2, monoclinic HfO₂(001) over amorphous SiO₂ (at Hf4, which was bonded to seven O)", "note": "In HSE06 these two charges are never the lowest together. In HSE06 these atoms have left their sites in the clean stack, by up to 2.0 Å: in charge +1 and −1, Si268; in charge −2, Si268 and O131. The energies and levels of such a charge include that rearrangement. In HSE06's charge +2 the stack's own anions have bonded to each other (O120–O209), which takes two holes. A level that makes such a bond may be the stack's own, and the search reaches it beside only some defects. A cell of twice the area moves HSE06's energy of charge −2 by -0.18 eV, so the values aren't converged to better than that.", "HSE06": 5.12, "HISS": 5.89, "TASK": 5.21, "r²SCAN": 4.38}, {"member": "Ti in place of Hf, 0.8 Å into the monoclinic HfO₂ from interface 2, monoclinic HfO₂(001) over amorphous SiO₂ (at Hf4, which was bonded to seven O)", "note": "In HSE06 the search found a lower electronic state for charge −2, whose energy is given without a relaxation of its own. In r²SCAN the search found a lower electronic state for charge −2, whose energy is given without a relaxation of its own.", "HSE06": 6.37, "HISS": 7.17, "TASK": 6.38, "r²SCAN": 5.46}, {"member": "W in place of Hf, 1.1 Å into the monoclinic HfO₂ from interface 2, monoclinic HfO₂(001) over amorphous SiO₂ (at Hf4, which was bonded to seven O)", "note": "In HSE06 these atoms have left their sites in the clean stack, by up to 2.8 Å: in charge −2, O203; in charge −3, O131 and O203. The energies and levels of such a charge include that rearrangement.", "HSE06": 5.4, "HISS": 6.35, "TASK": 5.38, "r²SCAN": 4.37}], "agreement": {"margin": 0.05, "HISS against HSE06": {"on_each_member's_sign": {"agree": 6, "disagree": 0}, "on_each_pair's_order": {"agree": 15, "disagree": 0}, "mean_difference": 0.75, "mean_absolute_difference_as_percent_of_the_mean_size": 17.3, "mean_absolute_difference_in_changes_between_members_as_percent_of_their_mean_size": 7.6}, "TASK against HSE06": {"on_each_member's_sign": {"agree": 6, "disagree": 0}, "on_each_pair's_order": {"agree": 15, "disagree": 0}, "mean_difference": -0.307, "mean_absolute_difference_as_percent_of_the_mean_size": 7.9, "mean_absolute_difference_in_changes_between_members_as_percent_of_their_mean_size": 27.5}, "r²SCAN against HSE06": {"on_each_member's_sign": {"agree": 6, "disagree": 0}, "on_each_pair's_order": {"agree": 14, "disagree": 0, "too_close_to_tell": 1}, "mean_difference": -0.823, "mean_absolute_difference_as_percent_of_the_mean_size": 19.0, "mean_absolute_difference_in_changes_between_members_as_percent_of_their_mean_size": 8.5}}}, {"quantity": "the formation energy of charge +2, in eV, with atoms exchanged with their elements and the Fermi level at the valence edge of monoclinic HfO₂", "methods_and_checks": ["Plane-wave PAW DFT, with waves that fade out about a cutoff of 510 eV and end at 561, the one k-point (¼, ¼, ¼) and 0.01 eV of Gaussian smearing. The meta-GGA r²SCAN and the screened hybrid HSE06 each relaxed all the atoms, at a fixed lattice. Each cell is a periodic stack of 200 to 350 atoms or so, and a charge's images are corrected for in a model of layered dielectrics. Each charge has the lowest form that a search found near that site with the charge kept at the defect. Where a level lies outside the stack's gap, one of its charges is only metastable, and may lie several eV over a form that gives its carrier to the bands. A layer's band edges are calculated apart, in the same functional on a k-mesh, and lined up by the potential at its inner atoms. They are the bulk material's, and lack a thin layer's confinement, though a monolayer's are those of the lone sheet. A crystal's have r²SCAN's shift from spin–orbit coupling, which nothing else has, and a glass's lie in the tails of its bands. Against 10 measured levels of dangling bonds at Si and SiC under SiO₂, HSE06 was 0.58 eV off on average (28% of the gap). That failed our check, as it did no better between like cases than predicting no change. On Si its +1/0 levels were on average 0.31 eV too low (28%), and its 0/−1 levels 0.13 eV too high (12%). On SiC those of a C adatom over a second-layer C, which may not be the measured centre, were 2.01 eV too high (62%). Against 46 measured levels of main-group defects in bulk crystals, placed in the middle of such stacks' channels, HSE06 gave a value for 43, and was 0.13 eV off on average (7% of the gap). That missed our marks, but beat predicting no change between like cases. Against 24 measured levels of transition metals placed likewise, HSE06 was 0.18 eV off on average (13% of the gap). That passed our check. Against 9 measured levels in insulators, which are less surely assigned, HSE06 gave a value for 7, and was 0.54 eV off on average (8% of the insulator's calculated gap), mostly too low. That missed our marks, but beat predicting no change between like cases. Against 36 measured valence offsets at insulators, HSE06 was 0.73 eV off on average (36% of their size), mostly too low. That missed our marks, but beat predicting no change between like cases. HSE06's isotropic hyperfine couplings were a median of 22% from 9 measured ones. That missed our marks, but beat predicting no change between like cases."], "members": [{"member": "C in place of Hf, 0.4 Å into the monoclinic HfO₂ from interface 2, monoclinic HfO₂(001) over amorphous SiO₂ (at Hf4, which was bonded to seven O)", "note": "In HSE06 these atoms have left their sites in the clean stack, by up to 1.9 Å: in charge +2, +1, 0 and −2, C268. The energies and levels of such a charge include that rearrangement. In HSE06's charge +2 the stack's own anions have bonded to each other (O120–O209), which takes two holes. A level that makes such a bond may be the stack's own, and the search reaches it beside only some defects.", "HSE06": 5.49, "HISS": 5.01}, {"member": "Ge in place of Hf, 0.5 Å into the monoclinic HfO₂ from interface 2, monoclinic HfO₂(001) over amorphous SiO₂ (at Hf4, which was bonded to seven O)", "note": "In HSE06 these atoms have left their sites in the clean stack, by up to 1.6 Å: in charge +1, Ge268. The energies and levels of such a charge include that rearrangement. In HSE06's charge +2 the stack's own anions have bonded to each other (O120–O209), which takes two holes. A level that makes such a bond may be the stack's own, and the search reaches it beside only some defects.", "HSE06": 3.63, "HISS": 2.93, "r²SCAN": 5.45}, {"member": "Mg in place of Hf, 1.2 Å into the monoclinic HfO₂ from interface 2, monoclinic HfO₂(001) over amorphous SiO₂ (at Hf4, which was bonded to seven O)", "note": "In HSE06's charge +2 and 0 the stack's own anions have bonded to each other (O131–O143 and O137–O203), which takes two holes. A level that makes such a bond may be the stack's own, and the search reaches it beside only some defects. ", "HSE06": 4.55, "HISS": 3.85}, {"member": "Si in place of Hf, 0.4 Å into the monoclinic HfO₂ from interface 2, monoclinic HfO₂(001) over amorphous SiO₂ (at Hf4, which was bonded to seven O)", "note": "In HSE06 these atoms have left their sites in the clean stack, by up to 2.0 Å: in charge +1 and −1, Si268; in charge −2, Si268 and O131. The energies and levels of such a charge include that rearrangement. In HSE06's charge +2 the stack's own anions have bonded to each other (O120–O209), which takes two holes. A level that makes such a bond may be the stack's own, and the search reaches it beside only some defects. A cell of twice the area moves HSE06's energy of charge −2 by -0.18 eV, so the values aren't converged to better than that.", "HSE06": 0.23, "HISS": -0.69, "r²SCAN": 1.98}, {"member": "W in place of Hf, 1.1 Å into the monoclinic HfO₂ from interface 2, monoclinic HfO₂(001) over amorphous SiO₂ (at Hf4, which was bonded to seven O)", "note": "In HSE06 these atoms have left their sites in the clean stack, by up to 2.8 Å: in charge −2, O203; in charge −3, O131 and O203. The energies and levels of such a charge include that rearrangement.", "HSE06": -0.52, "HISS": -1.3, "r²SCAN": 0.83}], "agreement": {"margin": 0.05, "all methods": {"on_each_member's_sign": {"agree": 3, "disagree": 2}, "on_each_pair's_order": {"agree": 10, "disagree": 0}}, "HISS against HSE06": {"on_each_member's_sign": {"agree": 4, "disagree": 1}, "on_each_pair's_order": {"agree": 10, "disagree": 0}, "mean_difference": -0.716, "mean_absolute_difference_as_percent_of_the_mean_size": 24.8, "mean_absolute_difference_in_changes_between_members_as_percent_of_their_mean_size": 5.9}, "r²SCAN against HSE06": {"on_each_member's_sign": {"agree": 2, "disagree": 1}, "on_each_pair's_order": {"agree": 3, "disagree": 0}, "mean_difference": 1.64, "mean_absolute_difference_as_percent_of_the_mean_size": 112.3, "mean_absolute_difference_in_changes_between_members_as_percent_of_their_mean_size": 11.3}}}, {"quantity": "the formation energy of charge −2, in eV, with atoms exchanged with their elements and the Fermi level at the valence edge of monoclinic HfO₂", "methods_and_checks": ["Plane-wave PAW DFT, with waves that fade out about a cutoff of 510 eV and end at 561, the one k-point (¼, ¼, ¼) and 0.01 eV of Gaussian smearing. The meta-GGA r²SCAN and the screened hybrid HSE06 each relaxed all the atoms, at a fixed lattice. Each cell is a periodic stack of 200 to 350 atoms or so, and a charge's images are corrected for in a model of layered dielectrics. Each charge has the lowest form that a search found near that site with the charge kept at the defect. Where a level lies outside the stack's gap, one of its charges is only metastable, and may lie several eV over a form that gives its carrier to the bands. A layer's band edges are calculated apart, in the same functional on a k-mesh, and lined up by the potential at its inner atoms. They are the bulk material's, and lack a thin layer's confinement, though a monolayer's are those of the lone sheet. A crystal's have r²SCAN's shift from spin–orbit coupling, which nothing else has, and a glass's lie in the tails of its bands. Against 10 measured levels of dangling bonds at Si and SiC under SiO₂, HSE06 was 0.58 eV off on average (28% of the gap). That failed our check, as it did no better between like cases than predicting no change. On Si its +1/0 levels were on average 0.31 eV too low (28%), and its 0/−1 levels 0.13 eV too high (12%). On SiC those of a C adatom over a second-layer C, which may not be the measured centre, were 2.01 eV too high (62%). Against 46 measured levels of main-group defects in bulk crystals, placed in the middle of such stacks' channels, HSE06 gave a value for 43, and was 0.13 eV off on average (7% of the gap). That missed our marks, but beat predicting no change between like cases. Against 24 measured levels of transition metals placed likewise, HSE06 was 0.18 eV off on average (13% of the gap). That passed our check. Against 9 measured levels in insulators, which are less surely assigned, HSE06 gave a value for 7, and was 0.54 eV off on average (8% of the insulator's calculated gap), mostly too low. That missed our marks, but beat predicting no change between like cases. Against 36 measured valence offsets at insulators, HSE06 was 0.73 eV off on average (36% of their size), mostly too low. That missed our marks, but beat predicting no change between like cases. HSE06's isotropic hyperfine couplings were a median of 22% from 9 measured ones. That missed our marks, but beat predicting no change between like cases."], "members": [{"member": "C in place of Hf, 0.4 Å into the monoclinic HfO₂ from interface 2, monoclinic HfO₂(001) over amorphous SiO₂ (at Hf4, which was bonded to seven O)", "note": "In HSE06 these atoms have left their sites in the clean stack, by up to 1.9 Å: in charge +2, +1, 0 and −2, C268. The energies and levels of such a charge include that rearrangement. In HSE06's charge +2 the stack's own anions have bonded to each other (O120–O209), which takes two holes. A level that makes such a bond may be the stack's own, and the search reaches it beside only some defects.", "HSE06": 16.7, "HISS": 18.61, "r²SCAN": 15.41}, {"member": "Ge in place of Hf, 0.5 Å into the monoclinic HfO₂ from interface 2, monoclinic HfO₂(001) over amorphous SiO₂ (at Hf4, which was bonded to seven O)", "note": "In HSE06 these atoms have left their sites in the clean stack, by up to 1.6 Å: in charge +1, Ge268. The energies and levels of such a charge include that rearrangement. In HSE06's charge +2 the stack's own anions have bonded to each other (O120–O209), which takes two holes. A level that makes such a bond may be the stack's own, and the search reaches it beside only some defects.", "HSE06": 14.4, "HISS": 16.16, "r²SCAN": 12.94}, {"member": "Mg in place of Hf, 1.2 Å into the monoclinic HfO₂ from interface 2, monoclinic HfO₂(001) over amorphous SiO₂ (at Hf4, which was bonded to seven O)", "note": "In HSE06's charge +2 and 0 the stack's own anions have bonded to each other (O131–O143 and O137–O203), which takes two holes. A level that makes such a bond may be the stack's own, and the search reaches it beside only some defects. ", "HSE06": 10.78, "HISS": 12.31, "r²SCAN": 9.17}, {"member": "Si in place of Hf, 0.4 Å into the monoclinic HfO₂ from interface 2, monoclinic HfO₂(001) over amorphous SiO₂ (at Hf4, which was bonded to seven O)", "note": "In HSE06 these atoms have left their sites in the clean stack, by up to 2.0 Å: in charge +1 and −1, Si268; in charge −2, Si268 and O131. The energies and levels of such a charge include that rearrangement. In HSE06's charge +2 the stack's own anions have bonded to each other (O120–O209), which takes two holes. A level that makes such a bond may be the stack's own, and the search reaches it beside only some defects. A cell of twice the area moves HSE06's energy of charge −2 by -0.18 eV, so the values aren't converged to better than that.", "HSE06": 13.39, "HISS": 14.98, "r²SCAN": 11.98}, {"member": "Ti in place of Hf, 0.8 Å into the monoclinic HfO₂ from interface 2, monoclinic HfO₂(001) over amorphous SiO₂ (at Hf4, which was bonded to seven O)", "note": "In HSE06 the search found a lower electronic state for charge −2, whose energy is given without a relaxation of its own. In r²SCAN the search found a lower electronic state for charge −2, whose energy is given without a relaxation of its own.", "HSE06": 12.19, "HISS": 13.32, "r²SCAN": 10.94}, {"member": "W in place of Hf, 1.1 Å into the monoclinic HfO₂ from interface 2, monoclinic HfO₂(001) over amorphous SiO₂ (at Hf4, which was bonded to seven O)", "note": "In HSE06 these atoms have left their sites in the clean stack, by up to 2.8 Å: in charge −2, O203; in charge −3, O131 and O203. The energies and levels of such a charge include that rearrangement.", "HSE06": 16.86, "HISS": 18.43, "r²SCAN": 15.17}], "agreement": {"margin": 0.05, "all methods": {"on_each_member's_sign": {"agree": 6, "disagree": 0}, "on_each_pair's_order": {"agree": 14, "disagree": 1}}, "HISS against HSE06": {"on_each_member's_sign": {"agree": 6, "disagree": 0}, "on_each_pair's_order": {"agree": 14, "disagree": 1}, "mean_difference": 1.58, "mean_absolute_difference_as_percent_of_the_mean_size": 11.3, "mean_absolute_difference_in_changes_between_members_as_percent_of_their_mean_size": 10.3}, "r²SCAN against HSE06": {"on_each_member's_sign": {"agree": 6, "disagree": 0}, "on_each_pair's_order": {"agree": 14, "disagree": 1}, "mean_difference": -1.45, "mean_absolute_difference_as_percent_of_the_mean_size": 10.3, "mean_absolute_difference_in_changes_between_members_as_percent_of_their_mean_size": 7.1}}}, {"quantity": "the level +1/−1, in eV over the valence edge of monoclinic HfO₂", "methods_and_checks": ["Plane-wave PAW DFT, with waves that fade out about a cutoff of 510 eV and end at 561, the one k-point (¼, ¼, ¼) and 0.01 eV of Gaussian smearing. The meta-GGA r²SCAN and the screened hybrid HSE06 each relaxed all the atoms, at a fixed lattice. Each cell is a periodic stack of 200 to 350 atoms or so, and a charge's images are corrected for in a model of layered dielectrics. Each charge has the lowest form that a search found near that site with the charge kept at the defect. Where a level lies outside the stack's gap, one of its charges is only metastable, and may lie several eV over a form that gives its carrier to the bands. A layer's band edges are calculated apart, in the same functional on a k-mesh, and lined up by the potential at its inner atoms. They are the bulk material's, and lack a thin layer's confinement, though a monolayer's are those of the lone sheet. A crystal's have r²SCAN's shift from spin–orbit coupling, which nothing else has, and a glass's lie in the tails of its bands. Against 10 measured levels of dangling bonds at Si and SiC under SiO₂, HSE06 was 0.58 eV off on average (28% of the gap). That failed our check, as it did no better between like cases than predicting no change. On Si its +1/0 levels were on average 0.31 eV too low (28%), and its 0/−1 levels 0.13 eV too high (12%). On SiC those of a C adatom over a second-layer C, which may not be the measured centre, were 2.01 eV too high (62%). Against 46 measured levels of main-group defects in bulk crystals, placed in the middle of such stacks' channels, HSE06 gave a value for 43, and was 0.13 eV off on average (7% of the gap). That missed our marks, but beat predicting no change between like cases. Against 24 measured levels of transition metals placed likewise, HSE06 was 0.18 eV off on average (13% of the gap). That passed our check. Against 9 measured levels in insulators, which are less surely assigned, HSE06 gave a value for 7, and was 0.54 eV off on average (8% of the insulator's calculated gap), mostly too low. That missed our marks, but beat predicting no change between like cases. Against 36 measured valence offsets at insulators, HSE06 was 0.73 eV off on average (36% of their size), mostly too low. That missed our marks, but beat predicting no change between like cases. HSE06's isotropic hyperfine couplings were a median of 22% from 9 measured ones. That missed our marks, but beat predicting no change between like cases."], "members": [{"member": "La in place of Hf, 0.9 Å into the monoclinic HfO₂ from interface 2, monoclinic HfO₂(001) over amorphous SiO₂ (at Hf4, which was bonded to seven O)", "note": "In HSE06's charge +1 the stack's own anions have bonded to each other (O143–O234), which takes two holes. A level that makes such a bond may be the stack's own, and the search reaches it beside only some defects.", "HSE06": 1.49, "HISS": 2.03, "TASK": 0.68, "r²SCAN": 0.69}, {"member": "Sc in place of Hf, 1.1 Å into the monoclinic HfO₂ from interface 2, monoclinic HfO₂(001) over amorphous SiO₂ (at Hf4, which was bonded to seven O)", "note": "In HSE06's charge +1 the stack's own anions have bonded to each other (O137–O203), which takes two holes. A level that makes such a bond may be the stack's own, and the search reaches it beside only some defects.", "HSE06": 1.28, "HISS": 1.8, "TASK": 0.36, "r²SCAN": 0.46}, {"member": "Y in place of Hf, 0.9 Å into the monoclinic HfO₂ from interface 2, monoclinic HfO₂(001) over amorphous SiO₂ (at Hf4, which was bonded to seven O)", "note": "In HSE06's charge +1 the stack's own anions have bonded to each other (O131–O143), which takes two holes. A level that makes such a bond may be the stack's own, and the search reaches it beside only some defects.", "HSE06": 1.5, "HISS": 2.05, "TASK": 0.7, "r²SCAN": 0.68}], "agreement": {"margin": 0.05, "HISS against HSE06": {"on_each_member's_sign": {"agree": 3, "disagree": 0}, "on_each_pair's_order": {"agree": 2, "disagree": 0, "too_close_to_tell": 1}, "mean_difference": 0.537, "mean_absolute_difference_as_percent_of_the_mean_size": 37.7, "mean_absolute_difference_in_changes_between_members_as_percent_of_their_mean_size": 13.6}, "TASK against HSE06": {"on_each_member's_sign": {"agree": 3, "disagree": 0}, "on_each_pair's_order": {"agree": 2, "disagree": 0, "too_close_to_tell": 1}, "mean_difference": -0.843, "mean_absolute_difference_as_percent_of_the_mean_size": 59.3, "mean_absolute_difference_in_changes_between_members_as_percent_of_their_mean_size": 54.5}, "r²SCAN against HSE06": {"on_each_member's_sign": {"agree": 3, "disagree": 0}, "on_each_pair's_order": {"agree": 2, "disagree": 0, "too_close_to_tell": 1}, "mean_difference": -0.813, "mean_absolute_difference_as_percent_of_the_mean_size": 57.1, "mean_absolute_difference_in_changes_between_members_as_percent_of_their_mean_size": 9.1}}}]}